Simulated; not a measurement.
{"property": "capture of carriers at a defect's level", "host": "bixbyite In₂O₃", "formula": "In2O3", "space_group": "Ia-3", "defect": "Ca on a site of In", "symbol": "Ca_In", "level": "(0/-1)", "lies_on": "site 1 of In's 2 kinds (6 O at a mean 2.18 Å in the crystal)", "series": ["Capture at the levels of Ca_In in bixbyite In₂O₃", "Capture at the (0/-1) level of Ca_In in bixbyite In₂O₃, alone and with a neighbouring defect", "Capture at the (0/-1) level of defects on a site of In in bixbyite In₂O₃", "Capture at the (0/-1) level of Ca on a cation's site, in several hosts"], "method": "Every value is calculated by DFT, and not measured, in our plane-wave PAW DFT code. Each is under its method's name: the screened hybrid HSE06; DD-r²SCAN, which is r²SCAN with a share of 1/ε∞ = 0.232 of unscreened exact exchange; the middle-range hybrid HISS; or plain r²SCAN, whose gap is too narrow. The cell has 160 sites, on r²SCAN's lattice, with one mean-value k-point and smooth cutoffs centred on 510 eV (HSE06 and HISS) and 540 eV (DD-r²SCAN and r²SCAN). Each charge's start came from a search of many sites, shapes and spins in r²SCAN and HSE06, on an earlier build. HSE06 relaxed those starts. To find two states that a downhill path joins, one charge's structure is then given the other charge and relaxed. Each method relaxed both states at those spins, and followed each along the line through the minima, with closed shells kept unpolarised. Lower electronic states were searched for at both minima's structures, and not at the other points. The points take a looser SCF tolerance than the default, which moved a test's energy by under 0.2 meV. Where the carrier leaves its orbital on the defect, the difference of the two curves is extended as a straight line. Levels have Kumagai and Oba's correction (Phys. Rev. B 89, 195205), and count from that method's own band edges. The ions beyond the cell are added, as a second vibration that a point charge displaces, to the relaxation energies, Huang–Rhys factors, light, barriers and cross-sections. Cross-sections follow Alkauskas, Yan and Van de Walle (Phys. Rev. B 90, 075202), on each method's anharmonic curves. All take HSE06's electron–phonon coupling with the bands within 26 meV of the edge, uncorrected for the cell's charge, and a point charge's Sommerfeld factor at HSE06's harmonic mean mass. That analysis is by our own code. There is no spin–orbit coupling, dispersion term, vibrational entropy or narrowing of the gap by vibrations.", "lab_check": {"result": "This kind missed most of the marks that were set before it was compared with measurements. Only its levels passed. The figures are HSE06's, mostly for Si, Ge and GaN, and no gate oxide or silicon nitride was checked.", "levels": "Passed in HSE06 and DD-r²SCAN, and missed in the other two. 55 of 57 were found, and missed by 0.13 eV on average (10% of the gap), and by up to 0.67. DD-r²SCAN's missed by 0.13, HISS's by 0.18 and r²SCAN's by 0.28. Differences within a host missed by 0.14 eV, which is 90% of their mean size, though those over 0.2 eV had the right sign in 93% of pairs. The only three in oxides (Ga₂O₃ and ZnO) were all about 0.4 eV too shallow (34 to 71% of their depth). HSE06's gaps of GaN and AlN are 8% too narrow, and the other hybrids' 5 to 16% too wide. Oxides' gaps may be further off.", "relaxation_energies": "Missed. 20 were too large by 0.17 eV on average (53% of the measured mean), as an offset and not a factor, and the other hybrids' were larger still. In GaN about 0.07 eV of that comes from how the measured ones are defined. Changes within a host were good to 28%, and those over 0.1 eV had the right sign in 96% of pairs. Ten phonon energies were 37% too low, largely as they leave out the ions beyond the cell.", "light": "Missed. All 16 energies were too low, by 0.45 eV on average (17%; DD-r²SCAN's missed by 12% and HISS's by 11%) and by up to 1.3 in ZnO, though changes over 0.2 eV within a host all had the right sign. Ten widths in GaN were within 11% on average, but their order was unreliable.", "cross_sections": "Missed badly. 30 of 44 got a value. The 16 that release under three times their relaxation energy were off by a median factor of 10, and by up to 10⁵. The other 14 were off by a median factor of about 6,000, and by up to 10¹⁰ or more, nearly all too low, as were all 7 at attractive centres.", "barriers": "Missed. The cross-sections' own had a value for only 11, which missed by 0.02 eV on average, or as much as their size. Of the 16 classical barriers on the curves, 8 were under 0.1 eV, and the rest were 0.12 to 2.3 eV. So a high barrier or a small cross-section here doesn't show that the real capture is slow."}, "known_error": "A random sample, of 69 levels of 25 defects, was repeated in HSE06 in a cell about twice as large, at one k-point. In gaps over 2 eV the levels moved by 0.3% of the gap on average, the relaxation energies by 1.5% of their mean and the barriers by 5% of theirs. In narrower gaps those were 1.3%, 7% and 27%, the last mostly in a few cases. Cross-sections typically moved under twofold, but at worst by over 10⁵ (in Ge). By the later, fuller set of those repeats, about one in nine distances between the minima, and one in seven Huang–Rhys factors, moved by 10% or more. Searching 26 crossings in all coordinates changed their barriers by about 20% of their mean, and lowered 5 by over 0.1 eV. In a small cell, VASP's HSE06 repeated 172 sums of the two relaxation energies to 0.3% of their mean in the wider gaps, and to 0.5% in the narrower. In one more it ended in another electronic state, and was 55% higher. A barrier that rests on an extended curve is rough. Searching 61 defects again, with three times the random moves, found a lower state at 7 of their 183 stable charges (4%).", "definitions": "Q is the mass-weighted distance along the straight line from the higher charge's minimum (x = 0) to the lower's (x = 1). A charge's relaxation energy is its energy at the other's structure above its own minimum. Its phonon energy is from the cell's curvature along Q about that minimum, and its Huang–Rhys factor counts the phonons in its relaxation. A barrier on the curves is the least classical energy at which the two states meet, with the carrier at its band's edge. Tunnelling or a crossing off the line can make a real activation energy far lower, and a repulsive centre's field adds to it. Marcus's is (released − λ)²/4λ, for the mean relaxation energy λ, where the two are within twofold. A capture is inverted if it releases more than the final charge's relaxation energy. Light's energies are vertical ones, between the level and that band's edge. They're given where they lie in the gap and both charges keep the carrier on the defect, and don't show that it glows. A width is at half height, for a Gaussian. It takes one vibration along the line for all those in the cell, and so is narrower than they would give wherever soft and stiff ones both take part. A cross-section is for direct capture by many phonons alone, into one final structure, and is the coefficient over √(3kT/m), with the density-of-states mass. It leaves out capture through excited or hydrogen-like states, other vibrations, Auger capture and light, so a real one can be far larger. The carrier is taken to be in its band, though many oxides trap holes by themselves. A host's atom between the sites, with an empty site beside it, has sometimes just swung aside by about 1 Å, with its bonds whole. A small v is a vacancy.", "notes_with_values_in_HSE06_unless_they_name_another_method": ["In this host HSE06 traps a hole with no defect, about 0.12 eV from its band's edge. So a defect binds one only by as much as its level is deeper than that.", "Some of these results are doubtful; see the notes after them."], "band_gap_eV": {"HSE06": 2.6, "DD-r²SCAN": 3.52, "HISS": 3.55, "r²SCAN": 1.67}, "level_above_valence_band_eV": {"HSE06": 0.62, "DD-r²SCAN": 1.15, "HISS": 1.1}, "distance_between_the_minima_u½Å": {"HSE06": 3.14, "DD-r²SCAN": 3.38, "HISS": 3.56}, "longest_move_of_an_atom_Å": {"HSE06": 0.23, "DD-r²SCAN": 0.26, "HISS": 0.28}, "part_of_each_relaxation_energy_from_ions_beyond_the_cell_eV": 0.22, "states": [{"charge": 0, "net_spin_μB": 1, "structure_in_HSE06": "One Ca lies on a 6-fold site of In, with 6 O at 2.27 to 2.43 Å.", "relaxation_is_a_rough_one_from_an_extended_curve_in": "HSE06, DD-r²SCAN and HISS", "relaxation_energy_eV": {"HSE06": 0.87, "DD-r²SCAN": 0.97, "HISS": 1.16}, "phonon_energy_meV": {"HSE06": 23, "DD-r²SCAN": 25, "HISS": 26}, "Huang_Rhys_factor": {"HSE06": 31.0, "DD-r²SCAN": 33.0, "HISS": 40.0}}, {"charge": -1, "net_spin_μB": 0, "structure_in_HSE06": "One Ca lies on a 6-fold site of In, with 6 O at 2.32 Å.", "relaxation_energy_eV": {"HSE06": 1.22, "DD-r²SCAN": 1.37, "HISS": 1.48}, "phonon_energy_meV": {"HSE06": 32, "DD-r²SCAN": 32, "HISS": 33}, "Huang_Rhys_factor": {"HSE06": 34.0, "DD-r²SCAN": 39.0, "HISS": 42.0}}], "electron_capture": {"reaction": "Ca_In(0) + e⁻ → Ca_In(-1)", "centre": "neutral", "energy_released_eV": {"HSE06": 1.99, "DD-r²SCAN": 2.37, "HISS": 2.45}, "Marcus's_barrier_eV": {"HSE06": 0.21, "DD-r²SCAN": 0.31, "HISS": 0.24}, "emitted_light_eV": {"HSE06": 0.77, "DD-r²SCAN": 1.0, "HISS": 0.97}, "its_width_at_0_K_eV": {"HSE06": 0.51, "DD-r²SCAN": 0.52, "HISS": 0.52}, "direct_multiphonon_cross_section_at_300_K_cm²": {"HSE06": 1.2e-17, "DD-r²SCAN": 2.2e-18, "HISS": 3e-18}, "its_range_among_the_hybrids_in_decades": 0.7, "in_HSE06": {"coupling_eV_per_u½Å": 0.017, "coupling_taken_at": "Ca_In(0)", "Sommerfeld_factor_at_300_K": 1.0, "coefficient_at_300_K_cm³_per_s": 2.9e-10, "cross_section_cm²": {"150 K": 3.7e-18, "450 K": 2.2e-17}, "its_activation_energy_near_300_K_eV": 0.04}}, "hole_capture": {"reaction": "Ca_In(-1) + h⁺ → Ca_In(0)", "centre": "attractive", "energy_released_eV": {"HSE06": 0.62, "DD-r²SCAN": 1.15, "HISS": 1.1}, "barrier_rests_on_an_extended_curve_in": "HSE06, DD-r²SCAN and HISS", "barrier_on_the_curves_eV": {"HSE06": 0.02, "DD-r²SCAN": 0.01, "HISS": 0.0}, "Marcus's_barrier_eV": {"HSE06": 0.04, "DD-r²SCAN": 0.0, "HISS": 0.01}, "absorbed_light_that_frees_the_carrier_eV": {"HSE06": 1.83, "DD-r²SCAN": 2.52, "HISS": 2.58}, "doubts_on_the_cross_section": "A value over 8.5e-15 cm² passes what s-wave scattering allows at 300 K, so it only shows that the capture is very fast.", "direct_multiphonon_cross_section_at_300_K_cm²": {"HSE06": 8.6e-14, "DD-r²SCAN": 1.8e-13, "HISS": 2.3e-13}, "its_range_among_the_hybrids_in_decades": 0.4, "in_HSE06": {"coupling_eV_per_u½Å": 0.0095, "coupling_taken_at": "Ca_In(0)", "Sommerfeld_factor_at_300_K": 33.0, "coefficient_at_300_K_cm³_per_s": 4.5e-07, "cross_section_cm²": {"150 K": 1.6e-13, "450 K": 5.8e-14}, "its_activation_energy_near_300_K_eV": -0.02}}, "agreement_between_methods": {"the_level_lies": {"in the gap's lower half": "HSE06, DD-r²SCAN and HISS"}, "the_lower_barrier_on_the_curves_is": {"the hole's": "HSE06, DD-r²SCAN and HISS"}, "the_electron's_capture_is": {"inverted": "HSE06, DD-r²SCAN and HISS"}, "the_hole's_capture_is": {"not inverted": "HSE06 and HISS", "inverted": "DD-r²SCAN"}, "range_of_λ_among_the_hybrids_as_percent_of_its_mean": 24}, "atoms_in_HSE06": {"orbital_that_takes_the_carrier": "By Löwdin's projections at x = 0.5 and one k-point, which can make like atoms differ, it has 55% on O6 (mostly p), 11% on O8 (mostly p) and 10% on O7 (mostly p), and 7% on the half of the atoms that is furthest from the defect.", "bonds_and_near_distances_that_change_most_Å_from_0_to_-1": ["In1–O6 2.534 → 2.191", "O6–Ca1 2.425 → 2.317", "O8–In4 2.249 → 2.161", "O7–In5 2.287 → 2.215", "In3–O6 2.165 → 2.094", "In2–O6 2.229 → 2.159"], "columns": "atom | place at x = 0, in Å from the defect's middle | move to x = 1, in Å | moments at x = 0 and 1, in μB | Bader charges likewise", "nearest_atoms": ["Ca1 | 0.00 0.00 0.00 | -0.06 -0.01 -0.04 | 0.01 0.00 | 1.61 1.60", "O1 | 1.35 -1.08 1.47 | 0.00 0.00 0.00 | 0.00 0.00 | -1.34 -1.34", "O2 | -1.14 1.50 1.32 | 0.01 0.00 0.05 | 0.01 0.00 | -1.33 -1.34", "O3 | 1.01 -1.49 -1.43 | 0.00 -0.02 -0.01 | 0.00 0.00 | -1.34 -1.34", "O4 | -1.55 -1.39 1.01 | -0.01 -0.02 0.02 | 0.00 0.00 | -1.34 -1.34", "O5 | 1.45 1.42 -1.12 | 0.00 -0.02 0.02 | 0.00 0.00 | -1.34 -1.34", "O6 | -1.36 1.01 -1.74 | -0.10 0.05 0.20 | 0.73 0.00 | -0.88 -1.34", "In1 | -2.65 2.25 0.05 | 0.06 -0.05 -0.10 | 0.01 0.00 | 1.94 1.97", "In2 | 0.08 2.61 -2.31 | -0.12 -0.08 0.07 | 0.00 0.00 | 1.98 1.97", "O7 | -1.39 -0.94 -3.63 | -0.01 -0.05 -0.06 | 0.09 0.00 | -1.28 -1.32", "In3 | -3.03 -0.03 -2.63 | 0.10 0.04 0.04 | 0.00 0.00 | 1.97 1.96", "O8 | -1.46 3.62 -1.03 | -0.01 0.14 0.03 | 0.09 0.00 | -1.28 -1.32", "In4 | -0.05 5.06 -0.02 | 0.00 0.02 -0.02 | 0.00 0.00 | 1.98 1.97", "In5 | -2.59 -2.20 -5.11 | 0.00 0.00 0.01 | 0.00 0.00 | 1.97 1.97"]}, "curves_in_HSE06": {"columns": "x | Q in u½Å | the cell's energy in eV above its own minimum, of Ca_In(0) | of Ca_In(-1). Brackets mark a point that the curve leaves out, as one charge's electrons are changing their state there or before it, and a dash one that wasn't obtained.", "points": ["-1.92 | -6.01 | 2.598 | (6.378)", "-1.41 | -4.43 | 1.401 | (4.800)", "-0.94 | -2.94 | 0.607 | 3.305", "-0.48 | -1.52 | 0.158 | 2.050", "0.00 | 0.00 | 0.000 | 0.994", "0.25 | 0.78 | 0.038 | 0.581", "0.50 | 1.57 | 0.143 | 0.269", "0.75 | 2.35 | (0.282) | 0.070", "1.00 | 3.14 | (0.369) | 0.000", "1.36 | 4.25 | (0.540) | 0.164", "1.67 | 5.24 | (0.999) | 0.633", "1.97 | 6.17 | (1.793) | 1.441", "2.25 | 7.05 | – | 2.652"]}, "host_crystal": {"primitive_cell_Å": ["5.0785 5.0785 5.0785", "5.0785 -5.0785 -5.0785", "-5.0785 5.0785 -5.0785"], "supercell_matrix": [[-1, 1, 0], [-1, -1, -2], [-1, -2, -1]], "nearest_image_Å": 14.4, "means_over_directions_in_r²SCAN": {"optical_permittivity": 4.31, "static_permittivity": 10.5, "mean_longitudinal_optical_phonon_meV": 70}, "masses_of_one_band_and_valley_in_HSE06": {"electron": {"density_of_states": 0.22, "harmonic_mean": 0.22}, "hole": {"density_of_states": 5.0, "harmonic_mean": 4.4}}}, "notes_on_the_results": {"notes_with_values_in_HSE06_unless_they_name_another_method": ["The search for starts, in HSE06 or r²SCAN, met a state well under its own lowest Ca_In(0), at this charge or another, in which the host had rearranged further or another defect had formed. That state wasn't taken as a start.", "In r²SCAN a carrier spread over the cell on relaxing, so there are no values."]}, "run_times": ["HSE06 relaxation and search for lower electronic states in our DFT code, 3 runs (160 atoms): 21 to 35 s each on one H100.", "HSE06 in our DFT code: both charges' relaxations, the points of both curves, and the searches for lower electronic states (160 atoms): 230 s on one H100.", "HSE06 relaxation of the perfect supercell, and band edges in the primitive cell, in our DFT code (160 atoms): 18 s on one H200.", "HSE06 electron–phonon couplings with the band edges in our DFT code (160 atoms): 195 s on one H100.", "DD-r²SCAN in our DFT code: both charges' relaxations, the points of both curves, and the searches for lower electronic states (160 atoms): 342 s on one H100.", "DD-r²SCAN relaxation of the perfect supercell, and band edges in the primitive cell, in our DFT code (160 atoms): 17 s on one H100.", "HISS in our DFT code: both charges' relaxations, the points of both curves, and the searches for lower electronic states (160 atoms): 364 s on one H100.", "HISS relaxation of the perfect supercell, and band edges in the primitive cell, in our DFT code (160 atoms): 38 s on one H200.", "r²SCAN in our DFT code: both charges' relaxations, the points of both curves, and the searches for lower electronic states (160 atoms): 961 s on 32 vCPUs (AMD EPYC 9755).", "r²SCAN relaxation of the perfect supercell, and band edges in the primitive cell, in our DFT code (160 atoms): 28 s on 32 vCPUs (AMD EPYC)."]}